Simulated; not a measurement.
{"formula": "Ba2ZnBiP", "space_group": "P2_1/m", "property": "electronic permittivity and Born charges", "method": {"name": "HSE06 perturbation theory, with the ions held, on the structure from r²SCAN+rVV10", "program": "dft", "known_error": "In our tests of HSE06 on 19 crystals without moments, the electronic permittivity was typically 2% from the measured one, and at worst 35% too low."}, "notes": ["The structure's stability wasn't tested in HSE06.", "The values leave out spin–orbit coupling.", "The remaining notes are on the crystal's structure and ground state.", "Without spin–orbit coupling, the gap in r²SCAN+rVV10 of a compound of Pb, Bi or Po can be far wider than the real one, as it is in PbTe and Bi₂Te₃.", "With spin–orbit coupling a gap in r²SCAN+rVV10 is usually too narrow, so it needn't be nearer the real one than the gap without."], "caution": "Some of these results are doubtful; see the notes after them.", "values": {"electronic_permittivity": null, "refractive_index": null, "principal_refractive_indices": null, "birefringence": null, "reflectance_below_the_gap": null, "electronic_polarisability_Å3_per_formula_unit": null, "electronic_permittivity_tensor": null, "born_charges_e": null}, "structure": {"cell": {"a": 7.794, "b": 4.65, "c": 9.96, "beta": 106.88}, "sites": [["Ba", "2e", 0.1984, 0.25, 0.3939], ["Ba", "2e", 0.2322, 0.25, 0.9691], ["Zn", "2e", 0.5236, 0.25, 0.7413], ["Bi", "2e", 0.6783, 0.25, 0.3029], ["P", "2e", 0.8261, 0.25, 0.8261]], "relaxed_in": "r²SCAN+rVV10", "starting_structure": "a calculated one from the Alexandria database"}, "ground_state": {"method": "r²SCAN+rVV10", "program": "dft", "energy_above_hull_meV_per_atom": 5, "magnetic_order": "none"}, "notes_on_the_results": {"notes": ["The numbers that follow are only as calculated, and are too unsure to count as results. The response to a field didn't converge with the k-points of our usual mesh, and no finer one was run.", "Electronic permittivity ε∞, with the ions held: 11.17 along b, and from 7.07 to 8.78 in the plane of a and c, with a mean of 9.00. Well below the gap and above the vibrations, the mean gives a refractive index of 3.001, and the birefringence is 0.683.", "Born charges in e, as means over directions: Ba1 +2.52, Ba2 +2.68 (principal values +2.42, +2.61 and +3.02), Zn +1.46 (principal values −0.31, +1.71 and +2.99), Bi −3.05 (principal values −4.35, −2.57 and −2.22), P −3.61 (principal values −4.39, −3.58 and −2.88).", "Where the gap without exact exchange is narrow or closed, as it is here, HSE06's electronic permittivity can be far off."]}, "run_times": {"this_property": ["HSE06 single point (10 atoms, 24 k-points): 13 s on 16 vCPUs (AMD EPYC).", "HSE06 DFPT permittivity and Born charges with their ground state (10 atoms, 24 k-points): 13 min on 32 vCPUs (AMD EPYC).", "Together these used 6.9 vCPU-hours."]}}